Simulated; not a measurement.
{"formula": "YNiP", "space_group": "P6_3/mmc", "property": "electron–phonon coupling and superconductivity", "method": {"name": "Harmonic phonons and their coupling to the electrons by linear response in r²SCAN, without spin–orbit coupling, and then the isotropic Eliashberg equations, with an assumed μ* of 0.13, the conventional value (arXiv:cond-mat/9604124), which we take at the phonons' root mean square energy", "program": "dft", "known_error": "In our tests on 39 superconductors it gave 0.3 to 5.5 times the measured transition temperature, and typically 1.3 times, on 20 its λ was typically 1.5 times the value inferred from experiment, and a few metals that hardly superconduct, or don't, got transitions of up to 12 K."}, "notes": ["The mesh of phonons stands for a supercell 12 Å wide. The electrons' smearing of 0.4 eV, with which the phonons were calculated, can hide a weak charge-density wave. For the sums over the Fermi surface, the phonons and their coupling were interpolated onto a much denser mesh.", "A transition temperature of zero means that none was found down to 0.1 K."], "caution": "Some of these results are doubtful; see the notes after them.", "structure": {"cell": {"a": 3.87, "c": 15.585}, "sites": [["Y", "2a", 0, 0, 0], ["Y", "2b", 0, 0, 0.25], ["Ni", "4f", "1/3", "2/3", 0.128], ["P", "4f", "1/3", "2/3", 0.6231]], "relaxed_in": "r²SCAN", "starting_structure": "a calculated one from the Materials Project"}, "values": {"electron_phonon_coupling_lambda": 0.32, "lambda_by_the_element_that_moves": {"Y": 0.12, "Ni": 0.1, "P": 0.1}, "three_lowest_branches_share_of_lambda_percent": 14, "most_strongly_coupled_share_of_the_zone_that_gives_half_of_lambda_percent": 36, "superconducting_temperature_K": 0.0, "superconducting_temperature_at_other_mu_star_K": {"0.10": 0.19, "0.16": 0}, "superconducting_temperature_anisotropic_K": 0.0, "sommerfeld_coefficient_with_phonon_enhancement_mJ_per_K2_per_mol_of_formula_units": 4.6, "states_of_both_spins_at_fermi_level_per_eV_per_atom": 0.49, "plasma_energy_eV": 3.7, "root_mean_square_fermi_speed_1e6_m_per_s": 0.42, "coupling_weighted_logarithmic_mean_phonon_energy_meV": 20, "coupling_weighted_root_mean_square_phonon_energy_meV": 24, "lambda_times_mean_square_phonon_energy_meV2": 190, "phonon_energy_below_which_half_of_lambda_lies_meV": 19, "highest_phonon_energy_meV": 47}, "ground_state": {"method": "r²SCAN", "program": "dft", "energy_above_hull_meV_per_atom": 0, "magnetic_order": "none"}, "notes_on_the_results": {"notes": ["With an eighth of the points on the mesh for the Fermi surface, λ comes out within 1%. The full mesh's density of states is within 3% of the converged one. The phonons' own mesh wasn't refined. The phonons were calculated directly at none of the wavevectors that would double the primitive cell, so an instability there could be missed."]}, "run_times": {"this_property": ["r²SCAN single point, 2 runs (12 atoms): 7 s (72 k-points) and 26 s (676 k-points) on 4 vCPUs (Intel Xeon).", "r²SCAN relaxation (12 atoms, 300 k-points, 3 steps): 8 s on 16 vCPUs (AMD EPYC).", "r²SCAN DFPT electron–phonon coupling with its ground state, Boltzmann resistivity and Eliashberg equations (12 atoms, 243 k-points, 9-point q-mesh, 4,608-point fine k- and q-mesh): 33 min on 60 vCPUs (Intel Xeon).", "Together these used 33 vCPU-hours."]}}